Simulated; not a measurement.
{"material": "Sc₃CoC₄ on c-BN(001)", "family": "contacts to nitride semiconductors", "design": {"semiconductor": "c-BN", "face": "(001)", "contact": "Sc3CoC4"}, "name": "Sc₃CoC₄ on c-BN(001)", "semiconductor": "c-BN", "semiconductor_face": "(001)", "contact": "Sc3CoC4", "contact_structure": "relaxed from COD 4109719", "contact_space_group": "Immm", "spin": "none, so any magnetic order is left out", "terminating_element": null, "segregated_element": null, "method": "Periodic cells of alternating semiconductor and contact, each with two interfaces and its own orientation of the contact, which takes the strain. The learned potential PET-MAD chose each cell's endings and arrangement. Our DFT code then relaxed all but the semiconductor's middle in r²SCAN (PAW, 480 eV). A barrier joins r²SCAN's Fermi level to the bulk's HSE06 band edges through the electrostatic potential in that middle, with spin–orbit coupling in the valence edge. It and the interface energy are means of the cell's two interfaces. The interface energy is against the bulk semiconductor and the strained contact, whose strain energy is the learned potential's, at the chemical potentials given, which are in the middle of any range that is left free, and against the pure element for any added atoms. That with no reservoir has each cell at the potentials that favour it least, of those that the two crystals allow. A relaxation has settled once its forces are under 0.12 eV/Å and the next step promises under 0.03 eV, or once they are under 0.35 eV/Å and two steps have gained under 0.03 eV.", "check_against_measurements": {"summary": "This method failed its comparison with measurements on such contacts. Against published electron barriers of 13 contacts on GaN and AlN, it was 1.16 eV off (root mean square), though studies of n-type and p-type layers differ by more than that among themselves. Within one study, the difference between two contacts was 1.00 eV off, which is worse than the 0.42 eV of predicting none. AlGaN₂, BN, most compounds and interface energies are unchecked. That comparison came before the search was made to favour stoichiometric faces, and a rerun of most of its cases was still worse than predicting none. The calculated gaps of GaN and AlN are 3.15 and 5.61 eV, against a measured 3.43 (Liu et al., MRS Proceedings) and 6.02 (Physical Review B 82, 075208, 2010). So these values are this method's, and aren't known to be a real contact's.", "properties": {}}, "notes": ["with one cell, the barrier is that of the arrangement found, and another search could give a different one", "every interface is clean and at 0 K; the search lets the outer 3 to 4 Å of each crystal mix, which for a reactive metal can take up most or all of the contact, as that may be only 11 Å thick", "the search is short and can miss the lowest arrangement, and the barriers have no image lowering or band bending", "the k-mesh is shifted to leave out the zone's centre, so states at a band's very edge aren't sampled; a negative barrier means that the Fermi level lies in the band, and its size is rough", "VASP supplied the band edges' small steps from the k-mesh to the true extrema, and the spin–orbit shift", "in choosing the cells, any more or less N than a stoichiometric face has was priced at whichever end of the semiconductor's range of chemical potentials favours it least"], "electron_barrier_eV": 3.19, "hole_barrier_eV": 2.59, "hse06_band_gap_eV": 5.78, "interface_energy_J_per_m2": 2.05, "interface_energy_with_no_reservoir_J_per_m2": 3.89, "values_are": "means over the cells", "cells_without_a_result": 0, "barrier_standard_error_eV": 0.27, "barrier_standard_error_is": "from the 0.27 eV by which such a contact's cells usually scatter", "chemical_potentials_against_the_elements_eV": {"B": -1.32, "N": -1.32, "Sc": -0.54, "Co": -1.63, "C": -0.41}, "cells": [{"contact_face": "(001)", "contact_strains_percent": [4.0, -1.1], "area_angstrom2": 45.7, "formula": "C24B76Co6N79Sc24", "electron_barrier_eV": 3.19, "hole_barrier_eV": 2.59, "interface_energy_J_per_m2": 2.05, "k_mesh": [6, 4, 1], "largest_force_eV_per_angstrom": 0.266, "relaxation_settled": true, "thickest_mixed_layer_angstrom": 0.7, "contact_atoms": 54, "contact_atoms_over_3.6_angstrom_from_the_semiconductors": 30, "structure_from_the_learned_potential": {"lattice_angstrom": [[2.555, 5.11, 0.0], [-7.665, 2.555, 0.0], [1.766, -0.2, 34.674]], "species": ["C", "C", "C", "C", "C", "C", "Sc", "Sc", "Sc", "Sc", "Sc", "N", "N", "B", "N", "N", "Sc", "B", "B", "B", "B", "B", "B", "N", "N", "N", "N", "N", "N", "N", "B", "B", "B", "B", "B", "B", "B", "N", "N", "N", "N", "N", "N", "N", "B", "B", "B", "B", "B", "B", "B", "N", "N", "N", "N", "N", "N", "N", "B", "B", "B", "B", "B", "B", "B", "N", "N", "N", "N", "N", "N", "N", "B", "B", "B", "B", "B", "B", "B", "N", "N", "N", "N", "N", "N", "N", "B", "B", "B", "B", "B", "B", "B", "N", "N", "N", "N", "N", "N", "N", "B", "B", "B", "B", "B", "B", "B", "N", "N", "N", "N", "N", "N", "N", "B", "B", "B", "B", "B", "B", "B", "N", "N", "N", "N", "N", "N", "N", "B", "B", "B", "B", "B", "B", "B", "N", "N", "N", "N", "N", "N", "N", "B", "B", "B", "B", "B", "B", "B", "N", "N", "N", "N", "N", "N", "N", "B", "B", "B", "B", "B", "B", "N", "N", "N", "Sc", "N", "N", "Sc", "Sc", "Sc", "Sc", "Sc", "C", "C", "C", "C", "C", "C", "Co", "Co", "Co", "Sc", "Sc", "Sc", "C", "C", "C", "C", "C", "C", "Sc", "Sc", "Sc", "Sc", "Sc", "Sc", "C", "C", "C", "C", "C", "C", "Co", "Co", "Co", "Sc", "Sc", "Sc"], "cartesian_positions_angstrom": [[-1.254, 0.72, -13.086], [1.61, 4.39, -13.078], [-5.07, 2.669, -13.046], [-1.793, 3.581, -13.032], [-1.94, 4.962, -13.012], [-5.461, 4.08, -12.987], [0.225, 2.622, -12.33], [-3.21, 1.893, -12.077], [-3.857, 5.435, -11.747], [1.441, 5.077, -10.997], [-5.623, 3.086, -10.899], [-3.645, 3.661, -10.504], [0.296, 3.374, -10.218], [0.127, 1.806, -10.096], [-4.937, 6.361, -9.982], [-2.448, 6.265, -9.981], [-1.673, 3.91, -9.793], [1.399, 3.693, -9.118], [-4.21, 3.8, -9.067], [-3.794, 6.329, -9.053], [-1.074, 1.363, -8.918], [-6.21, 3.876, -8.867], [-1.536, 6.393, -8.874], [1.269, 5.103, -8.245], [-3.852, 5.08, -8.137], [-3.868, 2.555, -8.143], [-1.273, 5.182, -8.111], [-6.373, 2.531, -8.088], [-1.322, 2.532, -8.083], [-6.341, 5.14, -8.046], [-0.012, 5.127, -7.257], [-5.1, 7.654, -7.232], [-2.571, 5.086, -7.22], [-0.014, 2.59, -7.217], [-2.565, 2.549, -7.217], [-5.087, 5.126, -7.174], [-5.127, 2.544, -7.166], [-0.003, 3.856, -6.329], [-0.005, 1.282, -6.334], [-2.557, 1.279, -6.316], [-2.554, 3.827, -6.317], [-5.104, 3.832, -6.294], [-5.111, 6.397, -6.302], [-2.569, 6.371, -6.299], [-1.275, 3.834, -5.409], [-1.281, 1.283, -5.41], [1.271, 3.838, -5.407], [-1.273, 6.376, -5.404], [-6.395, 3.838, -5.405], [-3.827, 3.83, -5.398], [-3.84, 6.395, -5.39], [-1.275, 2.559, -4.509], [1.272, 2.558, -4.509], [-3.832, 2.551, -4.508], [-1.278, 5.106, -4.507], [1.278, 5.112, -4.509], [-6.384, 2.563, -4.505], [-3.832, 5.111, -4.505], [2.558, 5.112, -3.605], [-0.001, 2.556, -3.607], [-5.109, 2.557, -3.604], [-5.109, 5.111, -3.609], [0.001, 5.111, -3.606], [-2.555, 2.551, -3.608], [-2.554, 5.109, -3.606], [0.0, 1.278, -2.71], [0.0, 3.832, -2.71], [-5.11, 3.832, -2.71], [-5.11, 6.387, -2.71], [-2.555, 1.278, -2.71], [-2.555, 3.832, -2.71], [-2.555, 6.387, -2.71], [-3.832, 6.387, -1.807], [-6.387, 3.832, -1.807], [-1.278, 6.387, -1.807], [-3.832, 3.832, -1.807], [1.278, 3.832, -1.807], [-1.278, 1.278, -1.807], [-1.278, 3.832, -1.807], [-6.387, 2.555, -0.903], [-6.387, 5.11, -0.903], [-3.832, 2.555, -0.903], [-3.832, 5.11, -0.903], [1.278, 5.11, -0.903], [-1.278, 2.555, -0.903], [-1.278, 5.11, -0.903], [-2.555, 5.11, 0.0], [-5.11, 2.555, 0.0], [0.0, 5.11, 0.0], [-2.555, 2.555, 0.0], [-5.11, 5.11, 0.0], [0.0, 0.0, 0.0], [0.0, 2.555, 0.0], [-2.555, 6.387, 0.903], [-5.11, 3.832, 0.903], [-2.555, 1.278, 0.903], [-2.555, 3.832, 0.903], [-5.11, 6.387, 0.903], [0.0, 1.278, 0.903], [0.0, 3.832, 0.903], [-1.278, 3.832, 1.807], [-1.278, 6.387, 1.807], [1.278, 3.832, 1.807], [-1.278, 1.278, 1.807], [-3.832, 3.832, 1.807], [-3.832, 6.387, 1.807], [-6.387, 3.832, 1.807], [-1.278, 5.11, 2.71], [-3.832, 2.555, 2.71], [1.278, 5.11, 2.71], [-1.278, 2.555, 2.71], [-3.832, 5.11, 2.71], [-6.387, 2.555, 2.71], [-6.387, 5.11, 2.71], [0.001, 2.552, 3.6], [0.004, 5.113, 3.6], [-5.11, 5.113, 3.606], [0.0, 0.001, 3.606], [-2.555, 2.552, 3.605], [-2.556, 5.102, 3.609], [-5.11, 2.55, 3.607], [-2.554, 1.274, 4.513], [-0.0, 3.832, 4.506], [-5.112, 6.389, 4.51], [-2.558, 3.823, 4.517], [-2.557, 6.382, 4.514], [-5.111, 3.834, 4.508], [0.0, 1.279, 4.513], [-3.832, 1.269, 5.392], [-3.838, 3.83, 5.396], [-1.274, 1.272, 5.397], [-1.276, 3.824, 5.397], [1.28, 3.837, 5.399], [-3.838, 6.387, 5.396], [-6.386, 3.834, 5.395], [-1.281, 5.099, 6.3], [-3.826, 2.55, 6.299], [1.278, 5.11, 6.314], [-3.839, 5.111, 6.314], [1.278, 2.556, 6.311], [-6.393, 2.551, 6.311], [-1.263, 2.546, 6.308], [-5.106, 2.548, 7.163], [-0.004, 5.129, 7.182], [-2.528, 2.545, 7.18], [-2.558, 5.098, 7.192], [-5.114, 5.108, 7.205], [-0.018, 0.02, 7.209], [0.008, 2.535, 7.219], [-2.583, 1.252, 8.073], [-2.543, 3.83, 8.114], [-5.14, 6.394, 8.132], [0.043, 1.302, 8.142], [-5.086, 3.81, 8.125], [-0.002, 3.845, 8.151], [-2.569, 6.363, 8.147], [-3.783, 1.537, 8.783], [-6.39, 3.534, 8.829], [1.258, 3.97, 8.978], [-1.287, 3.835, 8.971], [-3.785, 3.807, 9.079], [-3.911, 6.386, 9.09], [-3.638, 2.403, 9.919], [-6.401, 2.644, 9.968], [-3.91, 5.07, 9.968], [-1.429, 1.398, 10.03], [1.298, 4.271, 10.345], [-1.372, 3.747, 10.359], [-2.19, 5.898, 10.847], [-5.815, 4.772, 10.889], [-3.259, 3.321, 11.894], [-4.626, 7.36, 11.996], [-0.114, 4.065, 12.037], [-1.285, 0.85, 12.794], [-1.543, 2.235, 12.88], [-2.456, 6.537, 12.894], [-5.467, 4.111, 12.9], [-2.08, 5.088, 12.901], [-5.819, 5.576, 12.918], [1.555, 4.46, 14.309], [-5.23, 2.772, 14.318], [-1.798, 3.644, 14.3], [0.321, 1.889, 14.282], [-3.953, 5.314, 14.289], [-3.129, 1.106, 14.283], [-1.268, 0.787, 15.74], [-5.521, 4.199, 15.782], [-2.112, 5.043, 15.777], [-5.795, 5.612, 15.784], [-2.389, 6.46, 15.778], [-1.533, 2.21, 15.746], [-0.126, 4.048, 16.522], [-6.941, 2.341, 16.511], [-3.53, 3.204, 16.517], [-5.661, 4.89, 18.025], [-2.246, 5.765, 18.003], [-1.412, 1.498, 17.987], [0.0, 3.332, 18.751], [-4.224, 6.752, 18.747], [-3.399, 2.484, 18.75], [-7.058, 3.06, 18.745], [-3.684, 3.904, 18.757], [-0.266, 4.763, 18.752], [0.261, 1.911, 20.208], [-3.931, 5.34, 20.212], [-3.072, 1.073, 20.241], [1.576, 4.499, 20.162], [-5.22, 2.722, 20.28], [-1.854, 3.65, 20.176]]}, "structure_relaxed_in_r2scan": {"lattice_angstrom": [[2.555, 5.11, 0.0], [-7.665, 2.555, 0.0], [1.875, -0.265, 34.839]], "species": ["C", "C", "C", "C", "C", "C", "Sc", "Sc", "Sc", "Sc", "Sc", "N", "N", "B", "N", "N", "Sc", "B", "B", "B", "B", "B", "B", "N", "N", "N", "N", "N", "N", "N", "B", "B", "B", "B", "B", "B", "B", "N", "N", "N", "N", "N", "N", "N", "B", "B", "B", "B", "B", "B", "B", "N", "N", "N", "N", "N", "N", "N", "B", "B", "B", "B", "B", "B", "B", "N", "N", "N", "N", "N", "N", "N", "B", "B", "B", "B", "B", "B", "B", "N", "N", "N", "N", "N", "N", "N", "B", "B", "B", "B", "B", "B", "B", "N", "N", "N", "N", "N", "N", "N", "B", "B", "B", "B", "B", "B", "B", "N", "N", "N", "N", "N", "N", "N", "B", "B", "B", "B", "B", "B", "B", "N", "N", "N", "N", "N", "N", "N", "B", "B", "B", "B", "B", "B", "B", "N", "N", "N", "N", "N", "N", "N", "B", "B", "B", "B", "B", "B", "B", "N", "N", "N", "N", "N", "N", "N", "B", "B", "B", "B", "B", "B", "N", "N", "N", "Sc", "N", "N", "Sc", "Sc", "Sc", "Sc", "Sc", "C", "C", "C", "C", "C", "C", "Co", "Co", "Co", "Sc", "Sc", "Sc", "C", "C", "C", "C", "C", "C", "Sc", "Sc", "Sc", "Sc", "Sc", "Sc", "C", "C", "C", "C", "C", "C", "Co", "Co", "Co", "Sc", "Sc", "Sc"], "cartesian_positions_angstrom": [[-1.316, 0.764, -13.139], [1.539, 4.434, -13.141], [-5.132, 2.735, -13.128], [-1.833, 3.65, -13.031], [-2.018, 5.056, -13.072], [-5.524, 4.124, -13.062], [0.154, 2.64, -12.361], [-3.246, 1.935, -12.225], [-3.815, 5.424, -11.737], [1.453, 5.065, -11.058], [-5.629, 3.123, -10.948], [-3.656, 3.654, -10.497], [0.296, 3.405, -10.232], [0.102, 1.829, -10.143], [-4.93, 6.384, -10.007], [-2.436, 6.276, -10.006], [-1.682, 3.867, -9.788], [1.41, 3.714, -9.132], [-4.18, 3.801, -9.078], [-3.792, 6.344, -9.082], [-0.996, 1.349, -8.908], [-6.278, 3.863, -8.868], [-1.547, 6.395, -8.884], [1.289, 5.101, -8.231], [-3.849, 5.085, -8.158], [-3.864, 2.561, -8.153], [-1.273, 5.183, -8.122], [-6.374, 2.537, -8.088], [-1.294, 2.52, -8.09], [-6.344, 5.142, -8.066], [-0.009, 5.12, -7.271], [-5.089, 7.649, -7.223], [-2.567, 5.086, -7.24], [0.0, 2.592, -7.216], [-2.548, 2.546, -7.231], [-5.091, 5.125, -7.192], [-5.131, 2.54, -7.177], [-0.002, 3.852, -6.33], [0.002, 1.275, -6.322], [-2.558, 1.273, -6.33], [-2.555, 3.831, -6.333], [-5.101, 3.831, -6.303], [-5.111, 6.394, -6.301], [-2.567, 6.374, -6.305], [-1.28, 3.839, -5.425], [-1.282, 1.277, -5.424], [1.27, 3.836, -5.413], [-1.275, 6.377, -5.419], [-6.388, 3.83, -5.412], [-3.826, 3.825, -5.415], [-3.833, 6.385, -5.4], [-1.276, 2.558, -4.521], [1.277, 2.552, -4.511], [-3.827, 2.55, -4.513], [-1.277, 5.109, -4.513], [1.278, 5.111, -4.512], [-6.386, 2.554, -4.506], [-3.832, 5.102, -4.508], [2.555, 5.111, -3.608], [-0.002, 2.556, -3.614], [-5.106, 2.554, -3.61], [-5.108, 5.11, -3.608], [0.0, 5.11, -3.611], [-2.552, 2.554, -3.613], [-2.553, 5.109, -3.61], [0.0, 1.278, -2.71], [0.0, 3.832, -2.71], [-5.11, 3.832, -2.71], [-5.11, 6.387, -2.71], [-2.555, 1.278, -2.71], [-2.555, 3.832, -2.71], [-2.555, 6.387, -2.71], [-3.832, 6.387, -1.807], [-6.387, 3.832, -1.807], [-1.278, 6.387, -1.807], [-3.832, 3.832, -1.807], [1.278, 3.832, -1.807], [-1.278, 1.278, -1.807], [-1.278, 3.832, -1.807], [-6.387, 2.555, -0.903], [-6.387, 5.11, -0.903], [-3.832, 2.555, -0.903], [-3.832, 5.11, -0.903], [1.278, 5.11, -0.903], [-1.278, 2.555, -0.903], [-1.278, 5.11, -0.903], [-2.555, 5.11, 0.0], [-5.11, 2.555, 0.0], [0.0, 5.11, 0.0], [-2.555, 2.555, 0.0], [-5.11, 5.11, 0.0], [0.0, 0.0, 0.0], [0.0, 2.555, 0.0], [-2.555, 6.387, 0.903], [-5.11, 3.832, 0.903], [-2.555, 1.278, 0.903], [-2.555, 3.832, 0.903], [-5.11, 6.387, 0.903], [0.0, 1.278, 0.903], [0.0, 3.832, 0.903], [-1.278, 3.832, 1.807], [-1.278, 6.387, 1.807], [1.278, 3.832, 1.807], [-1.278, 1.278, 1.807], [-3.832, 3.832, 1.807], [-3.832, 6.387, 1.807], [-6.387, 3.832, 1.807], [-1.278, 5.11, 2.71], [-3.832, 2.555, 2.71], [1.278, 5.11, 2.71], [-1.278, 2.555, 2.71], [-3.832, 5.11, 2.71], [-6.387, 2.555, 2.71], [-6.387, 5.11, 2.71], [-0.001, 2.557, 3.617], [-0.0, 5.109, 3.616], [-5.11, 5.114, 3.614], [0.0, -0.002, 3.618], [-2.556, 2.561, 3.614], [-2.555, 5.111, 3.608], [-5.109, 2.554, 3.613], [-2.558, 1.28, 4.516], [-0.004, 3.832, 4.521], [-5.108, 6.386, 4.519], [-2.559, 3.84, 4.515], [-2.559, 6.385, 4.511], [-5.11, 3.836, 4.512], [0.0, 1.276, 4.521], [-3.838, 1.279, 5.411], [-3.833, 3.838, 5.414], [-1.283, 1.268, 5.421], [-1.286, 3.836, 5.414], [1.277, 3.834, 5.422], [-3.828, 6.394, 5.419], [-6.384, 3.836, 5.423], [-1.29, 5.111, 6.322], [-3.828, 2.56, 6.313], [1.261, 5.1, 6.328], [-3.819, 5.12, 6.319], [1.286, 2.564, 6.314], [-6.387, 2.549, 6.32], [-1.289, 2.557, 6.308], [-5.113, 2.588, 7.206], [-0.012, 5.104, 7.229], [-2.536, 2.558, 7.208], [-2.558, 5.124, 7.229], [-5.086, 5.122, 7.222], [-0.025, 0.007, 7.238], [-0.02, 2.529, 7.204], [-2.586, 1.253, 8.106], [-2.552, 3.845, 8.143], [-5.127, 6.384, 8.146], [0.035, 1.284, 8.056], [-5.065, 3.838, 8.109], [-0.03, 3.794, 8.168], [-2.573, 6.404, 8.18], [-3.795, 1.587, 8.805], [-6.408, 3.889, 8.906], [1.246, 3.581, 9.049], [-1.295, 3.854, 8.997], [-3.81, 3.86, 9.095], [-3.938, 6.475, 9.137], [-3.686, 2.423, 9.968], [-6.513, 2.774, 9.999], [-3.895, 5.124, 9.996], [-1.16, 1.077, 9.855], [1.32, 4.183, 10.415], [-1.356, 3.931, 10.385], [-2.175, 5.851, 10.89], [-5.741, 4.755, 10.911], [-3.193, 3.282, 11.908], [-4.546, 7.342, 12.046], [-0.05, 4.058, 12.082], [-1.203, 0.876, 12.858], [-1.498, 2.247, 12.98], [-2.418, 6.506, 12.987], [-5.435, 4.1, 13.018], [-2.045, 5.088, 12.983], [-5.771, 5.531, 13.021], [1.603, 4.446, 14.379], [-5.19, 2.75, 14.406], [-1.762, 3.63, 14.381], [0.362, 1.879, 14.387], [-3.907, 5.296, 14.373], [-3.076, 1.091, 14.36], [-1.218, 0.77, 15.828], [-5.473, 4.178, 15.864], [-2.064, 5.03, 15.862], [-5.759, 5.593, 15.864], [-2.346, 6.443, 15.86], [-1.497, 2.196, 15.837], [-0.076, 4.043, 16.619], [-6.896, 2.318, 16.615], [-3.486, 3.187, 16.62], [-5.614, 4.873, 18.099], [-2.204, 5.744, 18.083], [-1.356, 1.488, 18.067], [0.059, 3.322, 18.84], [-4.18, 6.727, 18.844], [-3.343, 2.472, 18.849], [-7.022, 3.038, 18.84], [-3.636, 3.886, 18.852], [-0.222, 4.753, 18.838], [0.328, 1.908, 20.297], [-3.917, 5.307, 20.317], [-3.028, 1.064, 20.322], [1.611, 4.477, 20.281], [-5.189, 2.696, 20.364], [-1.774, 3.647, 20.287]]}}], "notes_on_the_results": {"notes": ["in cell 1 one or more of the contact's atoms have at least four N neighbours, as in their nitride, which the mixed layer's thickness can miss; the barrier is that of this reacted interface", "the search could add or remove atoms at the chemical potentials given, as if from a reservoir, and the interface energy includes what that gained; had the two crystals been their only source, with pure elements left over, the same cells would give 3.89 J/m², or less if those elements reacted in turn"]}, "run_times": ["structure search with the learned potential PET-MAD (209 atoms): 1,608 s on 16 vCPUs (AMD EPYC).", "r²SCAN relaxation in our DFT code (209 atoms): 604 s on 16 vCPUs (Intel Xeon).", "r²SCAN single point in our DFT code (209 atoms): 1,163 s on 16 vCPUs (AMD EPYC)."]}